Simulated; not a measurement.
{"film": "hydrogenated amorphous silicon carbonitride (SiCN:H) with 39% H", "gas": "H₂", "bond": "Si–H", "reaction": "Si–H + H₂ → Si–H + H₂, an exchange, whose energy is zero unless the film ends in another form", "method": "Plane-wave PAW DFT in VASP 6.6.1, at Γ, in fixed periodic cells with one molecule and no spin. The learned potential PET-MAD, with D3(BJ), proposed paths from each bond's roomiest sides, chose the bonds that DFT repeats, and chose the optimiser's steps. r²SCAN+rVV10 converged every minimum and saddle on its own forces at 400 eV, and relaxed down both sides of each saddle. Vibrations, and the energies that an outcome or a doubt quotes, are also at those settings. The other energies are single points at those structures, at 600 eV and with harder PAW datasets for most non-metals, in r²SCAN+rVV10, r²SCAN, rev-vdW-DF2 and PBE0-D3(BJ), of which the last three may prefer other structures. The top and the products were also tried as a triplet and with opposed spins, in r²SCAN+rVV10.", "cells": "The film is modelled by 5 periodic cells, with no surface, which were chosen from 12 for a low energy and a wide gap. Each was built from chosen groups, with no dangling bond, by Wooten, Winer and Weaire's bond switching on our own rough springs, at a chosen 1.9 g/cm³, so its chemistry is assumed, and a deposited film has more defects. The learned potential PET-MAD-S 1.6 then relaxed each, with or without a brief anneal, and kept whichever of 50 or more local disturbances lowered it, and r²SCAN+rVV10 relaxed it to zero stress. This record uses 3 of them, with their atoms relaxed again in VASP.", "atoms_in_a_cell": {"Si": 36, "N": 22, "C": 28, "H": 54}, "check_against_measurements": "These reactions missed our check against the literature, which is thin, and covers only H₂O and H₂ at Si–O, Ge–O, Si–Si and Si–N. With zero-point energies, r²SCAN+rVV10's lowest energies of reaction were 0.5 to 1.6 eV under four measured enthalpies, in silica, a sodium silicate and amorphous silicon, with one sign right. That mean error of 1.1 eV, or 530% of their size, misses both our first mark of 35% and the looser 0.3 eV that replaced it. Looking afterwards, we found each measured value between our lowest and typical ones, so these quickly made cells' most strained bonds are probably weaker than those that such measurements see. Only two of three measured orders were right, as H₂ came out harder to free from silicon than from its nitride. Two barriers met their mark of 25% on average, which says little: H₂'s release from silicon was 36% too high, and SiO₂'s typical barrier for H₂O matched a value that a model only extrapolates from the growth of cracks.", "known_errors": "In 14 such reactions of small molecules, all four functionals put the top too low against CCSD(T), by 0.16 to 0.23 eV on average (12 to 18%). So their agreement doesn't bound the error, and a rate may be 10³ to 10⁴ times too high at 25 °C, though tunnelling would raise the true one. Their energies of reaction were 0.03 to 0.05 eV off (4 to 8%). At 26 bonds in films, none of them a sulphide or selenide, our second DFT code agreed in r²SCAN+rVV10 to about 0.01 eV (1 to 2%). So did a 2×2×2 mesh, but for In₂O₃ and silicon's Si–Si, where it was 0.05 to 0.08 eV higher (3 to 13%). The search can miss the molecule's lowest pose near a bond, which leaves a barrier too low. The rest is by the learned potential. In a cell twice as wide, tops moved by 0.05 eV on average (3%) and products by 0.08 eV (13%), mostly down. The choice of random bonds leaves a typical value unsure by about 0.2 eV (11% of a top, and 27% of an energy of reaction), and a lowest value depends on these cells' few most strained bonds. In eight cases of silicon's compounds with no metal, a search with twice the effort moved no lowest or median top or energy of reaction by over 0.07 eV (7% of their mean size).", "definitions": "The molecule H–Y splits across one of the film's bonds M–X, to give M–Y and X–H. Here M is Si, X is H, and Y is the molecule's other H. Energies over the free gas include the strain of making room in a cell of fixed volume, which a surface would spare, and which can outweigh the bonds' own energies in a dense film or for a large molecule. The molecule reacts alone, inside the film. A second molecule, a surface, a charge or a radical can lower the barrier greatly. Other reactions, as where H goes to an atom that isn't bonded to M, weren't searched, and may be easier or end lower. These products too may lie lower once they have moved further apart. The top is the path's highest saddle, and the barrier counts from the lowest minimum found before it, which is usually the intact molecule near the bond or bound to M. Its way through the film to that minimum isn't included, and may be the slower step. The potential also proposed other forms of the molecule and of the products near the path's two ends, and the ways between those and the path weren't followed. The energy of reaction is that of the products' lowest form found, with the molecule that leaves taken to the gas. Where the film relaxed lower once the gas was taken away, energies count from that. Rates are for one bond, by harmonic transition-state theory, with no tunnelling or back reaction. Only the molecule, M, X and X's own H vibrate, none more softly than 60 cm⁻¹. A prefactor goes with the barrier as given, and so holds the zero-point term. The rate at 1 bar is the rate once there times the chance that a molecule is there, in equilibrium with an ideal gas, and free energies have each gas at 1 bar. The film needn't last at these temperatures.", "search": "The cells have 30 such bonds. The potential searched 24 at random, and 6 more whose tops or products were their cell's lowest in a quicker look at the rest. At the random ones it found a saddle at 24. Those counts aren't DFT's.", "summary_eV": {"the lowest top over the free gas": {"r²SCAN+rVV10": 1.8, "r²SCAN": 1.9, "rev-vdW-DF2": 1.71, "PBE0-D3(BJ)": 1.69}, "the barrier at the bond with the lowest top": {"r²SCAN+rVV10": 1.6, "r²SCAN": 1.61, "rev-vdW-DF2": 1.48, "PBE0-D3(BJ)": 1.55}, "the lowest energy of reaction": {"r²SCAN+rVV10": -0.41, "r²SCAN": -0.39, "rev-vdW-DF2": -0.45, "PBE0-D3(BJ)": -0.38, "note": "This is an exchange, so its energy is only that of the film's ending in another form."}, "a typical top over the free gas": {"r²SCAN+rVV10": 2.51, "r²SCAN": 2.61, "rev-vdW-DF2": 2.49, "PBE0-D3(BJ)": 2.47, "note": "It's over 3 bonds."}, "a typical barrier": {"r²SCAN+rVV10": 2.57, "r²SCAN": 2.59, "rev-vdW-DF2": 2.56, "PBE0-D3(BJ)": 2.58, "note": "It's over 3 bonds."}, "a typical energy of reaction": {"r²SCAN+rVV10": 0.0, "r²SCAN": 0.0, "rev-vdW-DF2": 0.0, "PBE0-D3(BJ)": 0.0, "note": "It's over 3 bonds. This is an exchange, so its energy is only that of the film's ending in another form."}}, "methods_agree_on": {"the sign of the lowest energy of reaction": true, "the order of the bonds' tops": true, "the order of their energies of reaction": true}, "bonds": [{"cell": 1, "atoms_M_and_X": [21, 89], "chosen_for": "a low top", "outcome": "The path has one saddle. With the rest of the film held, the reacting atoms have no unstable vibration at the top, so their softest stands in for it, and any rate is rougher.", "over_the_free_gas_and_the_bare_film_eV": {"before the top": {"r²SCAN+rVV10": -0.11, "r²SCAN": -0.03, "rev-vdW-DF2": -0.13, "PBE0-D3(BJ)": -0.14}, "top": {"r²SCAN+rVV10": 2.35, "r²SCAN": 2.45, "rev-vdW-DF2": 2.23, "PBE0-D3(BJ)": 2.37}, "products": {"r²SCAN+rVV10": 0.0, "r²SCAN": 0.0, "rev-vdW-DF2": 0.0, "PBE0-D3(BJ)": 0.0}}, "barrier_eV": {"r²SCAN+rVV10": 2.45, "r²SCAN": 2.48, "rev-vdW-DF2": 2.37, "PBE0-D3(BJ)": 2.51}, "r²SCAN+rVV10": {"zero-point_energies_to_add_eV": {"before the top": 0.03, "top": 0.06, "products": 0.0}, "bare_film": {"M's_neighbours_Å": "H 1.49, N 1.75, N 1.84, C 1.89", "X's_neighbours_Å": "Si 1.49", "distances_Å": {"M–X": 1.49}, "Bader_charges": {"M": 2.89, "X": -0.69}, "gap_at_Γ_eV": {"r²SCAN+rVV10": 3.94, "PBE0-D3(BJ)": 5.49}}, "before the top": {"distances_Å": {"M–X": 1.49, "M–Y": 4.34, "Y–H": 0.75, "X–H": 2.49}, "Bader_charges": {"M": 2.89, "X": -0.69, "Y": -0.01, "H": 0.0}, "Y's_neighbours_Å": "H 0.75", "gap_at_Γ_eV": {"r²SCAN+rVV10": 4.03, "PBE0-D3(BJ)": 5.59}}, "top": {"distances_Å": {"M–X": 2.62, "M–Y": 2.35, "Y–H": 2.03, "X–H": 0.76}, "Bader_charges": {"M": 2.78, "X": 0.0, "Y": -0.67, "H": -0.02}, "other_bonds_changed": {"made": {"Si–H(Y)": 1}}, "gap_at_Γ_eV": {"r²SCAN+rVV10": 2.71, "PBE0-D3(BJ)": 4.18}}, "products": {"distances_Å": {"M–Y": 1.49}, "Bader_charges": {"M": 2.89, "Y": -0.69}, "Y's_neighbours_Å": "Si 1.49", "gap_at_Γ_eV": {"r²SCAN+rVV10": 3.94, "PBE0-D3(BJ)": 5.49}}, "atoms_about_M_at_the_top_Å": "Si(M) 0.00 0.00 0.00; N -1.60 0.42 -0.12; N 0.87 0.17 1.54; C 0.77 0.28 -1.65; H 1.36 1.15 -1.32; H(Y) -1.17 -1.68 -1.14; H(H) 0.39 -2.46 -0.11; H(X) 1.07 -2.38 0.20; Si -2.45 -0.70 -1.35; H -0.30 -2.85 2.07; C -1.81 -0.34 -3.18; N 3.44 -1.54 0.20; N -3.38 -1.75 -0.24; H -2.88 -2.61 0.01; H 3.48 -1.89 1.15; H 1.76 -3.09 -2.47; H 2.62 -2.75 2.63; Si 3.60 -2.85 -0.95; H 2.59 -4.29 0.77; H 1.94 -4.69 -0.81; C 2.86 -4.41 -0.28", "rates": {"25 °C": {"log10_prefactor_per_s": 10.5, "log10_rate_once_there_per_s": -31.0, "log10_rate_at_1_bar_per_s": -32.8, "its_range_over_the_methods": [-34.6, -30.9], "free_energy_of_reaction_eV": 0.0}, "400 °C": {"log10_prefactor_per_s": 10.3, "log10_rate_once_there_per_s": -8.0, "log10_rate_at_1_bar_per_s": -10.3, "its_range_over_the_methods": [-11.1, -9.5], "free_energy_of_reaction_eV": 0.0}, "900 °C": {"log10_prefactor_per_s": 10.2, "log10_rate_once_there_per_s": -0.3, "log10_rate_at_1_bar_per_s": -2.6, "its_range_over_the_methods": [-3.0, -2.1], "free_energy_of_reaction_eV": 0.0}}}}, {"cell": 2, "atoms_M_and_X": [10, 93], "chosen_for": "being typical", "outcome": "The path has one saddle. The barrier counts from another minimum of the molecule's, which lies 0.05 eV under the path's start.", "over_the_free_gas_and_the_bare_film_eV": {"before the top": {"r²SCAN+rVV10": -0.13, "r²SCAN": -0.05, "rev-vdW-DF2": -0.15, "PBE0-D3(BJ)": -0.16}, "top": {"r²SCAN+rVV10": 2.51, "r²SCAN": 2.61, "rev-vdW-DF2": 2.51, "PBE0-D3(BJ)": 2.46}, "products": {"r²SCAN+rVV10": 0.0, "r²SCAN": 0.0, "rev-vdW-DF2": 0.0, "PBE0-D3(BJ)": 0.0}}, "barrier_eV": {"r²SCAN+rVV10": 2.65, "r²SCAN": 2.66, "rev-vdW-DF2": 2.67, "PBE0-D3(BJ)": 2.63}, "r²SCAN+rVV10": {"zero-point_energies_to_add_eV": {"before the top": 0.05, "top": 0.11, "products": 0.0}, "top's_imaginary_wavenumber_with_the_rest_of_the_film_held_per_cm": 1148, "bare_film": {"M's_neighbours_Å": "H 1.48, N 1.76, C 1.85, C 1.91", "X's_neighbours_Å": "Si 1.48", "distances_Å": {"M–X": 1.48}, "Bader_charges": {"M": 2.81, "X": -0.67}, "gap_at_Γ_eV": {"r²SCAN+rVV10": 3.89, "PBE0-D3(BJ)": 5.46}}, "before the top": {"distances_Å": {"M–X": 1.48, "M–Y": 4.9, "Y–H": 0.75, "X–H": 4.93}, "Bader_charges": {"M": 2.81, "X": -0.67, "Y": 0.01, "H": -0.02}, "Y's_neighbours_Å": "H 0.75", "gap_at_Γ_eV": {"r²SCAN+rVV10": 3.92, "PBE0-D3(BJ)": 5.49}}, "top": {"distances_Å": {"M–X": 1.76, "M–Y": 1.69, "Y–H": 1.17, "X–H": 0.95}, "Bader_charges": {"M": 2.85, "X": -0.3, "Y": -0.52, "H": 0.05}, "other_bonds_changed": {"made": {"Si(M)–H(H)": 1}}, "gap_at_Γ_eV": {"r²SCAN+rVV10": 3.77, "PBE0-D3(BJ)": 5.29}}, "products": {"distances_Å": {"M–Y": 1.48}, "Bader_charges": {"M": 2.81, "Y": -0.67}, "Y's_neighbours_Å": "Si 1.48", "gap_at_Γ_eV": {"r²SCAN+rVV10": 3.89, "PBE0-D3(BJ)": 5.47}}, "atoms_about_M_at_the_top_Å": "Si(M) 0.00 0.00 0.00; H(H) 0.05 1.25 -1.05; H(Y) 0.55 1.60 -0.04; H(X) -0.31 0.59 -1.63; N -0.68 -1.56 -0.64; C 1.75 -0.52 -0.09; C -1.06 0.51 1.50; H -0.31 -1.72 -1.58; H 2.34 -0.03 0.70; Si -2.56 1.37 0.67; N -2.92 0.23 -0.59; Si 2.59 0.25 -1.57; H -0.84 2.97 -0.12; H 2.07 1.64 -1.76; Si -0.39 1.92 2.55; H 0.40 2.88 1.74; H -1.73 0.48 -2.92; H 1.19 -1.06 -3.08; C -1.92 3.03 0.08; Si -3.03 0.76 -2.23; H 1.16 4.53 -0.19", "rates": {"25 °C": {"log10_prefactor_per_s": 10.1, "log10_rate_once_there_per_s": -34.6, "log10_rate_at_1_bar_per_s": -36.7, "its_range_over_the_methods": [-38.2, -35.8], "free_energy_of_reaction_eV": 0.0}, "400 °C": {"log10_prefactor_per_s": 10.0, "log10_rate_once_there_per_s": -9.9, "log10_rate_at_1_bar_per_s": -12.6, "its_range_over_the_methods": [-13.3, -12.2], "free_energy_of_reaction_eV": 0.0}, "900 °C": {"log10_prefactor_per_s": 9.8, "log10_rate_once_there_per_s": -1.6, "log10_rate_at_1_bar_per_s": -4.4, "its_range_over_the_methods": [-4.8, -4.2], "free_energy_of_reaction_eV": 0.0}}}}, {"cell": 2, "atoms_M_and_X": [15, 92], "chosen_for": "being typical", "outcome": "The path has one saddle.", "over_the_free_gas_and_the_bare_film_eV": {"before the top": {"r²SCAN+rVV10": -0.09, "r²SCAN": -0.01, "rev-vdW-DF2": -0.11, "PBE0-D3(BJ)": -0.12}, "top": {"r²SCAN+rVV10": 2.54, "r²SCAN": 2.64, "rev-vdW-DF2": 2.51, "PBE0-D3(BJ)": 2.52}, "products": {"r²SCAN+rVV10": 0.0, "r²SCAN": 0.0, "rev-vdW-DF2": 0.0, "PBE0-D3(BJ)": 0.0}}, "barrier_eV": {"r²SCAN+rVV10": 2.63, "r²SCAN": 2.65, "rev-vdW-DF2": 2.61, "PBE0-D3(BJ)": 2.63}, "r²SCAN+rVV10": {"zero-point_energies_to_add_eV": {"before the top": 0.02, "top": 0.08, "products": 0.0}, "top's_imaginary_wavenumber_with_the_rest_of_the_film_held_per_cm": 1340, "bare_film": {"M's_neighbours_Å": "H 1.50, N 1.76, C 1.84, C 1.86", "X's_neighbours_Å": "Si 1.50", "distances_Å": {"M–X": 1.5}, "Bader_charges": {"M": 2.83, "X": -0.68}, "gap_at_Γ_eV": {"r²SCAN+rVV10": 3.89, "PBE0-D3(BJ)": 5.46}}, "before the top": {"distances_Å": {"M–X": 1.5, "M–Y": 3.93, "Y–H": 0.75, "X–H": 2.63}, "Bader_charges": {"M": 2.83, "X": -0.68, "Y": -0.01, "H": 0.0}, "Y's_neighbours_Å": "H 0.75", "gap_at_Γ_eV": {"r²SCAN+rVV10": 3.93, "PBE0-D3(BJ)": 5.5}}, "top": {"distances_Å": {"M–X": 1.81, "M–Y": 1.75, "Y–H": 1.09, "X–H": 1.02}, "Bader_charges": {"M": 2.87, "X": -0.39, "Y": -0.46, "H": 0.07}, "other_bonds_changed": {"made": {"Si(M)–H(H)": 1}}, "gap_at_Γ_eV": {"r²SCAN+rVV10": 3.83, "PBE0-D3(BJ)": 5.39}}, "products": {"distances_Å": {"M–Y": 1.5}, "Bader_charges": {"M": 2.83, "Y": -0.68}, "Y's_neighbours_Å": "Si 1.50", "gap_at_Γ_eV": {"r²SCAN+rVV10": 3.89, "PBE0-D3(BJ)": 5.47}}, "atoms_about_M_at_the_top_Å": "Si(M) 0.00 0.00 0.00; H(H) 1.31 -0.52 0.89; H(Y) 1.03 -1.38 0.28; N -0.19 1.78 -0.11; H(X) 1.20 0.41 1.28; C -1.44 -0.69 0.90; C -0.08 -0.63 -1.75; H -1.33 -1.79 0.89; H -0.06 -1.73 -1.68; H -1.03 -0.32 -2.22; H -2.49 0.88 -1.14; Si -2.90 -0.18 -0.16; H 2.68 0.79 -1.21; Si -0.38 2.71 1.41; H 0.82 -0.96 3.17; N 1.28 2.97 1.93; H 1.77 0.95 3.42; H 3.87 0.15 2.28", "rates": {"25 °C": {"log10_prefactor_per_s": 9.4, "log10_rate_once_there_per_s": -34.9, "log10_rate_at_1_bar_per_s": -36.5, "its_range_over_the_methods": [-38.2, -36.0], "free_energy_of_reaction_eV": 0.0}, "400 °C": {"log10_prefactor_per_s": 9.1, "log10_rate_once_there_per_s": -10.5, "log10_rate_at_1_bar_per_s": -12.4, "its_range_over_the_methods": [-13.2, -12.2], "free_energy_of_reaction_eV": 0.0}, "900 °C": {"log10_prefactor_per_s": 8.9, "log10_rate_once_there_per_s": -2.4, "log10_rate_at_1_bar_per_s": -4.2, "its_range_over_the_methods": [-4.6, -4.1], "free_energy_of_reaction_eV": 0.0}}}}, {"cell": 3, "atoms_M_and_X": [13, 89], "chosen_for": "low products", "outcome": "The path has one saddle. The barrier counts from another minimum of the molecule's, which lies 0.03 eV under the path's start.", "over_the_free_gas_and_the_bare_film_eV": {"before the top": {"r²SCAN+rVV10": -0.02, "r²SCAN": 0.07, "rev-vdW-DF2": -0.01, "PBE0-D3(BJ)": -0.07}, "top": {"r²SCAN+rVV10": 2.97, "r²SCAN": 3.07, "rev-vdW-DF2": 2.95, "PBE0-D3(BJ)": 2.89}, "products": {"r²SCAN+rVV10": -0.41, "r²SCAN": -0.39, "rev-vdW-DF2": -0.45, "PBE0-D3(BJ)": -0.38}}, "barrier_eV": {"r²SCAN+rVV10": 2.99, "r²SCAN": 3.0, "rev-vdW-DF2": 2.96, "PBE0-D3(BJ)": 2.95}, "r²SCAN+rVV10": {"zero-point_energies_to_add_eV": {"before the top": 0.07, "top": 0.09, "products": -0.01}, "top's_imaginary_wavenumber_with_the_rest_of_the_film_held_per_cm": 1228, "bare_film": {"M's_neighbours_Å": "H 1.46, N 1.73, N 1.74, N 1.75", "X's_neighbours_Å": "Si 1.46", "distances_Å": {"M–X": 1.46}, "Bader_charges": {"M": 3.0, "X": -0.7}, "gap_at_Γ_eV": {"r²SCAN+rVV10": 4.08, "PBE0-D3(BJ)": 5.67}}, "before the top": {"distances_Å": {"M–X": 1.46, "M–Y": 5.44, "Y–H": 0.75, "X–H": 5.63}, "Bader_charges": {"M": 3.0, "X": -0.71, "Y": -0.01, "H": 0.0}, "Y's_neighbours_Å": "H 0.75", "gap_at_Γ_eV": {"r²SCAN+rVV10": 4.09, "PBE0-D3(BJ)": 5.67}}, "top": {"distances_Å": {"M–X": 1.68, "M–Y": 1.67, "Y–H": 1.1, "X–H": 0.99}, "Bader_charges": {"M": 2.93, "X": -0.38, "Y": -0.44, "H": 0.11}, "other_bonds_changed": {"made": {"Si(M)–H(H)": 1}}, "gap_at_Γ_eV": {"r²SCAN+rVV10": 3.15, "PBE0-D3(BJ)": 4.82}}, "products": {"distances_Å": {"M–Y": 1.45}, "Bader_charges": {"M": 3.0, "Y": -0.7}, "Y's_neighbours_Å": "Si 1.45", "gap_at_Γ_eV": {"r²SCAN+rVV10": 4.08, "PBE0-D3(BJ)": 5.65}}, "atoms_about_M_at_the_top_Å": "Si(M) 0.00 0.00 0.00; H(H) 0.01 -1.62 0.39; H(Y) -0.39 -1.05 1.24; H(X) 0.35 -1.55 -0.54; N 1.60 -0.10 0.71; N 0.14 1.61 -0.70; N -1.68 -0.33 -0.52; H -0.73 1.82 -1.20; Si 2.82 0.15 -0.47; Si -1.66 -1.35 -1.96; Si -2.93 -0.07 0.70; Si 1.86 0.18 2.39; H -0.78 -2.53 -1.70; H 1.64 -0.02 -2.70; C 2.49 -0.51 -2.21; H 2.27 -1.58 -2.11; C 0.38 -0.29 3.49; H -1.87 -2.97 1.02; H 0.24 -1.37 3.40; C -2.70 -0.47 2.63; Si -1.32 0.56 3.53; H 1.91 -3.81 1.04", "rates": {"25 °C": {"log10_prefactor_per_s": 11.7, "log10_rate_once_there_per_s": -38.8, "log10_rate_at_1_bar_per_s": -44.0, "its_range_over_the_methods": [-45.8, -42.7], "free_energy_of_reaction_eV": -0.41}, "400 °C": {"log10_prefactor_per_s": 11.4, "log10_rate_once_there_per_s": -11.0, "log10_rate_at_1_bar_per_s": -15.8, "its_range_over_the_methods": [-16.5, -15.2], "free_energy_of_reaction_eV": -0.41}, "900 °C": {"log10_prefactor_per_s": 11.1, "log10_rate_once_there_per_s": -1.7, "log10_rate_at_1_bar_per_s": -6.2, "its_range_over_the_methods": [-6.6, -5.8], "free_energy_of_reaction_eV": -0.42}}}}, {"cell": 3, "atoms_M_and_X": [14, 88], "chosen_for": "being typical", "outcome": "The path has one saddle.", "over_the_free_gas_and_the_bare_film_eV": {"before the top": {"r²SCAN+rVV10": 0.02, "r²SCAN": 0.12, "rev-vdW-DF2": 0.04, "PBE0-D3(BJ)": -0.04}, "top": {"r²SCAN+rVV10": 2.47, "r²SCAN": 2.58, "rev-vdW-DF2": 2.45, "PBE0-D3(BJ)": 2.44}, "products": {"r²SCAN+rVV10": 0.0, "r²SCAN": 0.0, "rev-vdW-DF2": 0.0, "PBE0-D3(BJ)": 0.0}}, "barrier_eV": {"r²SCAN+rVV10": 2.45, "r²SCAN": 2.45, "rev-vdW-DF2": 2.41, "PBE0-D3(BJ)": 2.47}, "r²SCAN+rVV10": {"zero-point_energies_to_add_eV": {"before the top": 0.1, "top": 0.08, "products": 0.0}, "top's_imaginary_wavenumber_with_the_rest_of_the_film_held_per_cm": 1313, "bare_film": {"M's_neighbours_Å": "H 1.49, N 1.76, C 1.85, C 1.89", "X's_neighbours_Å": "Si 1.49", "distances_Å": {"M–X": 1.49}, "Bader_charges": {"M": 2.83, "X": -0.67}, "gap_at_Γ_eV": {"r²SCAN+rVV10": 4.08, "PBE0-D3(BJ)": 5.67}}, "before the top": {"distances_Å": {"M–X": 1.49, "M–Y": 3.4, "Y–H": 0.75, "X–H": 2.3}, "Bader_charges": {"M": 2.83, "X": -0.67, "Y": 0.0, "H": -0.01}, "Y's_neighbours_Å": "H 0.75", "gap_at_Γ_eV": {"r²SCAN+rVV10": 4.07, "PBE0-D3(BJ)": 5.66}}, "top": {"distances_Å": {"M–X": 1.76, "M–Y": 1.75, "Y–H": 1.11, "X–H": 1.01}, "Bader_charges": {"M": 2.87, "X": -0.38, "Y": -0.48, "H": 0.07}, "other_bonds_changed": {"made": {"Si(M)–H(H)": 1}}, "gap_at_Γ_eV": {"r²SCAN+rVV10": 3.93, "PBE0-D3(BJ)": 5.54}}, "products": {"distances_Å": {"M–Y": 1.49}, "Bader_charges": {"M": 2.83, "Y": -0.67}, "Y's_neighbours_Å": "Si 1.49", "gap_at_Γ_eV": {"r²SCAN+rVV10": 4.08, "PBE0-D3(BJ)": 5.67}}, "atoms_about_M_at_the_top_Å": "Si(M) 0.00 0.00 0.00; H(H) -1.33 -0.32 0.94; H(Y) -0.84 -1.31 0.81; H(X) -1.44 0.67 0.77; N 0.53 1.70 -0.07; C -0.47 -0.54 -1.69; C 1.59 -0.87 0.53; H -1.41 -0.03 -1.95; Si 2.89 0.09 -0.56; Si 1.76 2.11 1.07; Si -0.86 -2.35 -1.84; Si 1.53 -2.74 0.39; H -3.25 0.41 -0.61; H -1.95 -3.14 0.15; C -2.35 -2.93 -0.85; H -3.49 -1.15 1.64; H -3.81 1.27 1.71", "rates": {"25 °C": {"log10_prefactor_per_s": 12.8, "log10_rate_once_there_per_s": -28.6, "log10_rate_at_1_bar_per_s": -35.4, "its_range_over_the_methods": [-37.2, -34.9], "free_energy_of_reaction_eV": 0.0}, "400 °C": {"log10_prefactor_per_s": 12.3, "log10_rate_once_there_per_s": -6.0, "log10_rate_at_1_bar_per_s": -11.9, "its_range_over_the_methods": [-12.7, -11.7], "free_energy_of_reaction_eV": 0.0}, "900 °C": {"log10_prefactor_per_s": 12.1, "log10_rate_once_there_per_s": 1.6, "log10_rate_at_1_bar_per_s": -3.9, "its_range_over_the_methods": [-4.4, -3.8], "free_energy_of_reaction_eV": 0.0}}}}, {"cell": 3, "atoms_M_and_X": [22, 95], "chosen_for": "a low top", "outcome": "The path has 2 saddles. With the rest of the film held, the reacting atoms have no unstable vibration at the top, so their softest stands in for it, and any rate is rougher.", "over_the_free_gas_and_the_bare_film_eV": {"before the top": {"r²SCAN+rVV10": 0.2, "r²SCAN": 0.29, "rev-vdW-DF2": 0.23, "PBE0-D3(BJ)": 0.14}, "top": {"r²SCAN+rVV10": 1.8, "r²SCAN": 1.9, "rev-vdW-DF2": 1.71, "PBE0-D3(BJ)": 1.69}, "products": {"r²SCAN+rVV10": 0.0, "r²SCAN": 0.0, "rev-vdW-DF2": 0.0, "PBE0-D3(BJ)": 0.0}}, "barrier_eV": {"r²SCAN+rVV10": 1.6, "r²SCAN": 1.61, "rev-vdW-DF2": 1.48, "PBE0-D3(BJ)": 1.55}, "r²SCAN+rVV10": {"zero-point_energies_to_add_eV": {"before the top": 0.09, "top": 0.11, "products": 0.0}, "each_step's_start,_saddle_and_end_over_the_path's_start,_at_the_search's_settings,_eV": [[0.0, 1.59, 1.13], [1.13, 1.54, 0.0]], "bare_film": {"M's_neighbours_Å": "H 1.48, C 1.92, C 1.93, C 1.93", "X's_neighbours_Å": "Si 1.48", "distances_Å": {"M–X": 1.48}, "Bader_charges": {"M": 2.7, "X": -0.68}, "gap_at_Γ_eV": {"r²SCAN+rVV10": 4.08, "PBE0-D3(BJ)": 5.67}}, "before the top": {"distances_Å": {"M–X": 1.47, "M–Y": 3.66, "Y–H": 0.74, "X–H": 1.91}, "Bader_charges": {"M": 2.7, "X": -0.69, "Y": -0.03, "H": 0.02}, "Y's_neighbours_Å": "H 0.74", "gap_at_Γ_eV": {"r²SCAN+rVV10": 4.05, "PBE0-D3(BJ)": 5.65}}, "top": {"distances_Å": {"M–X": 1.96, "M–Y": 2.79, "Y–H": 1.31, "X–H": 0.82}, "Bader_charges": {"M": 2.73, "X": -0.25, "Y": -0.6, "H": 0.15}, "other_bonds_changed": {"made": {"Si–H(Y)": 1, "Si(M)–N": 1}}, "gap_at_Γ_eV": {"r²SCAN+rVV10": 3.75, "PBE0-D3(BJ)": 5.24}}, "products": {"distances_Å": {"M–Y": 1.48}, "Bader_charges": {"M": 2.7, "Y": -0.68}, "Y's_neighbours_Å": "Si 1.48", "gap_at_Γ_eV": {"r²SCAN+rVV10": 4.08, "PBE0-D3(BJ)": 5.67}}, "atoms_about_M_at_the_top_Å": "Si(M) 0.00 0.00 0.00; C -1.18 1.47 0.02; C 1.90 -0.18 0.01; C -0.79 -1.70 -0.42; N -0.16 -0.47 1.87; H(X) 0.35 0.31 -1.91; H(H) 0.60 1.08 -1.79; H 0.74 -0.30 2.34; H 2.31 0.44 0.82; H 2.35 0.20 -0.91; Si -0.38 -2.21 1.37; H(Y) 0.83 2.29 -1.36; Si -2.82 0.69 0.51; Si -0.60 3.18 0.51; Si -1.66 2.45 -1.62; H -1.03 1.72 -2.71; H 0.26 -0.71 -3.36; H 2.91 2.63 -0.96; H -1.25 0.06 -3.85; N 0.90 3.78 1.14; C -0.53 -0.72 -4.11; C -0.81 4.06 -1.09; Si 0.97 3.88 -1.86; H 1.07 3.23 -3.20; C 2.72 3.71 -0.96", "rates": {"25 °C": {"log10_prefactor_per_s": 11.6, "log10_rate_once_there_per_s": -15.5, "log10_rate_at_1_bar_per_s": -24.8, "its_range_over_the_methods": [-26.5, -22.9], "free_energy_of_reaction_eV": 0.0}, "400 °C": {"log10_prefactor_per_s": 11.2, "log10_rate_once_there_per_s": -0.8, "log10_rate_at_1_bar_per_s": -7.4, "its_range_over_the_methods": [-8.2, -6.6], "free_energy_of_reaction_eV": 0.0}, "900 °C": {"log10_prefactor_per_s": 11.0, "log10_rate_once_there_per_s": 4.2, "log10_rate_at_1_bar_per_s": -1.5, "its_range_over_the_methods": [-1.9, -1.0], "free_energy_of_reaction_eV": 0.0}}}}], "run_times": ["r²SCAN+rVV10 relaxation of the film alone, in VASP, 3 runs (140 atoms): 214 to 271 s each on 16 vCPUs (AMD EPYC, Intel Xeon).", "a search for the reaction's paths with the learned potential PET-MAD and D3(BJ), 3 runs (142 atoms): 2,708 to 4,218 s each on 8 vCPUs (AMD EPYC).", "r²SCAN+rVV10 search for the saddle and its two sides, in VASP, with the learned potential PET-MAD choosing the steps, 6 runs (142 atoms): 1,797 to 3,189 s each on 16 vCPUs (AMD EPYC, Intel Xeon).", "r²SCAN+rVV10 relaxation of the products, in VASP, with the learned potential PET-MAD choosing the steps, 12 runs (140 atoms): 111 to 390 s each on 16 vCPUs (AMD EPYC, Intel Xeon).", "single points in r²SCAN+rVV10, then rev-vdW-DF2, then r²SCAN, then PBE0-D3(BJ), in VASP, 22 runs (2 to 142 atoms): 162 to 1,362 s each on 16 vCPUs (AMD EPYC, Intel Xeon).", "r²SCAN+rVV10 vibrations of the reacting atoms, by finite differences, in VASP, 24 runs (140 to 142 atoms): 481 to 1,300 s each on 16 vCPUs (AMD EPYC, Intel Xeon).", "r²SCAN+rVV10 single points with no spin, opposed spins and as a triplet, in VASP, 12 runs (140 to 142 atoms): 363 to 1,114 s each on 16 vCPUs (AMD EPYC).", "r²SCAN+rVV10 relaxation of the film once the gas is taken out, in VASP, with the learned potential PET-MAD choosing the steps, 6 runs (140 atoms): 121 to 257 s each on 16 vCPUs (AMD EPYC, Intel Xeon).", "r²SCAN+rVV10 relaxation and vibrations of the free gas, in VASP (2 atoms): 198 s on 16 vCPUs (AMD EPYC)."]}